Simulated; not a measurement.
{"formula": "CdSiP2", "space_group": "I-42d", "property": "the optical frequencies, with the atoms that move in each", "method": {"name": "lattice dynamics at Γ, starting from the crystal as relaxed in r²SCAN", "program": "our DFT code", "run_in": "r²SCAN", "as_run": ["Our DFT code calculated the vibrations at Γ by perturbation theory in r²SCAN, for the relaxed crystal."], "in_general": "The harmonic frequencies at the zone centre of the primitive cell are calculated in the ground state's own method and magnetic order, for a metal or an insulator. They leave out the longitudinal shift, anharmonicity and the rest of the zone, so they can't show that a crystal is stable. Against 15 or more crystals' measurements, r²SCAN's and HSE06's highest frequency was typically 2 or 3% off, more if soft. Our DFT code gives the force constants, or VASP the forces on displaced atoms, from which our own scripts take them. The scripts impose the crystal's symmetry and the acoustic sum rule, and find the modes."}, "notes": ["Our DFT code calculated the vibrations at Γ by perturbation theory in r²SCAN, for the relaxed crystal."], "values": {"lowest_optical_vibration_at_Γ_in_cm⁻¹": 69, "highest_vibration_at_Γ_without_the_longitudinal_shift_in_cm⁻¹": 478}, "structure": {"cell": {"a": 5.696, "c": 10.476}, "sites": [["Cd", "4a", 0, 0, 0], ["Si", "4b", 0, 0, 0.5], ["P", "8d", 0.2963, 0.25, 0.125]], "relaxed_in": "r²SCAN", "starting_structure": "a calculated one from the Open Quantum Materials Database"}, "notes_on_the_results": {"notes": ["Optical vibrations at Γ in cm⁻¹, each with the element that has the largest share of its kinetic energy: 69 (×2, 83% Cd), 88 (93% Cd), 110 (38% Cd), 154 (×2, 36% Cd), 250 (×2, 50% P), 279 (×2, 86% P), 295 (100% P), 296 (85% P), 315 (62% P), 322 (100% P), 382 (100% P), 442 (66% Si), 447 (×2, 62% Si), 478 (55% P), 478 (×2, 53% Si). In a polar crystal these are the transverse frequencies.", "Each element's frequency in cm⁻¹, if one of its atoms moved in every primitive cell, all in step, with the other atoms held, as a root mean square over sites and directions: Cd 119, Si 371 and P 323. The root mean square of all the frequencies at Γ, with the three acoustic ones as zero, is 300 cm⁻¹."]}, "run_times": {"this_calculation": ["Our DFT code, r²SCAN DFPT Γ-point phonons with their ground state (8 atoms, 5×5×5 k-mesh): 46 s on 16 vCPUs (AMD EPYC)."]}}